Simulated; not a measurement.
{"series": "Loss of OMe from As(OMe)Z2 as a radical, in the gas", "what_changes": "the ligand Z, which stays", "about": "These values are gathered from the members' own records, and the series may have further members that aren't given here. A pair of members is compared in the methods that have both. The methods disagree on it if two put it in opposite orders, each by more than any stated margin, and it's otherwise too close to tell if one is within that margin. Signs are counted likewise. A percentage is null where the mean size is within the margin. Agreement between methods doesn't show that they're right.", "quantities": [{"quantity": "the reaction's enthalpy at 298 K, in kJ/mol", "methods_and_checks": ["Single points, in Gaussian bases, on PBE0-D3(BJ) structures, with shared vibrational and spin–orbit terms. CCSD(T) is in a triple-zeta basis, with MP2's correction to quadruple zeta. A member may never have been made. The check that follows covers only the members that are marked as within it. On 36 measured main-group bond enthalpies (nearly all to H, halogens or alkyls, and none of them to Ga or In), ωB97M-V is off by a mean of 10 kJ/mol (3.1%), and passes the marks that were set beforehand."], "members": [{"member": "AsH2(OMe) (Z = H)", "ωB97M-V": 271.1, "PBE0-D3(BJ)": 261.3, "r²SCAN-D4": 254.2, "ωB97M(2)": 283.3, "CCSD(T)": 278.6}, {"member": "AsMe2(OMe) (Z = Me)", "ωB97M-V": 293.2, "PBE0-D3(BJ)": 280.7, "r²SCAN-D4": 276.3, "ωB97M(2)": 306.2, "CCSD(T)": 302.2}, {"member": "AsCl2(OMe) (Z = Cl)", "ωB97M-V": 303.6, "PBE0-D3(BJ)": 291.5, "r²SCAN-D4": 289.0, "ωB97M(2)": 317.0, "CCSD(T)": 312.3}, {"member": "As(OMe)3 (Z = OMe, methoxo)", "ωB97M-V": 318.4, "PBE0-D3(BJ)": 304.7, "r²SCAN-D4": 302.9, "ωB97M(2)": 330.4, "CCSD(T)": 328.6}], "agreement": {"margin": 4.0, "all methods": {"on_each_member's_sign": {"agree": 4, "disagree": 0}, "on_each_pair's_order": {"agree": 6, "disagree": 0}}, "PBE0-D3(BJ) against ωB97M-V": {"on_each_member's_sign": {"agree": 4, "disagree": 0}, "on_each_pair's_order": {"agree": 6, "disagree": 0}, "mean_difference": -12.0, "mean_absolute_difference_as_percent_of_the_mean_size": 4.1, "mean_absolute_difference_in_changes_between_members_as_percent_of_their_mean_size": 7.9}, "r²SCAN-D4 against ωB97M-V": {"on_each_member's_sign": {"agree": 4, "disagree": 0}, "on_each_pair's_order": {"agree": 6, "disagree": 0}, "mean_difference": -16.0, "mean_absolute_difference_as_percent_of_the_mean_size": 5.4, "mean_absolute_difference_in_changes_between_members_as_percent_of_their_mean_size": 5.4}, "ωB97M(2) against ωB97M-V": {"on_each_member's_sign": {"agree": 4, "disagree": 0}, "on_each_pair's_order": {"agree": 6, "disagree": 0}, "mean_difference": 12.6, "mean_absolute_difference_as_percent_of_the_mean_size": 4.3, "mean_absolute_difference_in_changes_between_members_as_percent_of_their_mean_size": 3.3}, "CCSD(T) against ωB97M-V": {"on_each_member's_sign": {"agree": 4, "disagree": 0}, "on_each_pair's_order": {"agree": 6, "disagree": 0}, "mean_difference": 8.85, "mean_absolute_difference_as_percent_of_the_mean_size": 3.0, "mean_absolute_difference_in_changes_between_members_as_percent_of_their_mean_size": 5.5}}}, {"quantity": "the length of the bond that breaks, in Å", "methods_and_checks": ["Relaxed in PBE0-D3(BJ), in the DFT code. On 33 measured gas-phase bond lengths, PBE0-D3(BJ) is off by a mean of 0.009 Å (0.5%), and passes the marks that were set beforehand."], "members": [{"member": "AsH2(OMe) (Z = H)", "PBE0-D3(BJ)": 1.784}, {"member": "AsMe2(OMe) (Z = Me)", "PBE0-D3(BJ)": 1.807}, {"member": "AsCl2(OMe) (Z = Cl)", "PBE0-D3(BJ)": 1.743}, {"member": "As(OMe)3 (Z = OMe, methoxo)", "PBE0-D3(BJ)": 1.79}]}]}